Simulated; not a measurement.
{"formula": "Ba4BiAs2", "space_group": "I-42d", "property": "electric field gradients and quadrupole couplings", "method": {"name": "r²SCAN+rVV10", "program": "dft", "known_error": "In our tests on 74 crystals, 83 quadrupole couplings of various elements lay typically 10% from the measured ones, and within 25% four times in five, though small ones can be far off."}, "notes": ["The gradients are for atoms at rest. Vzz is the tensor's principal value of largest size. A coupling is the size of eQVzz/h, for the isotope's tabulated quadrupole moment Q (Stone, IAEA, INDC(NDS)-0833, 2021, and for Bi arXiv:2503.19488). The gradients are calculated with harder PAW data than usual, which can change the gradients at elements other than Bi by about a tenth.", "Spin–orbit coupling is left out, which can move the gradients at and beside Bi. In our tests it moved some heavy elements' by next to nothing, and Bi's in Bi₂Se₃ by over half."], "caution": "Some of these results are doubtful; see the notes after them.", "structure": {"cell": {"a": 10.161, "c": 10.115}, "sites": [["Ba", "16e", 0.0745, 0.1726, 0.3127], ["Bi", "4a", 0, 0, 0], ["As", "8d", 0.3735, 0.25, 0.125]], "relaxed_in": "r²SCAN+rVV10", "starting_structure": "a calculated one from the Alexandria database"}, "values": {"sites": {"Ba": {"Vzz_1e21_V_per_m2": -6.7, "asymmetry": 0.56, "isotope": "137Ba", "quadrupole_coupling_size_MHz": 38.3, "highest_NQR_line_MHz": 20.1}, "Bi": {"Vzz_1e21_V_per_m2": 1.8, "asymmetry": 0.0, "Vzz_axis": "along c", "isotope": "209Bi", "quadrupole_coupling_size_MHz": 18.4, "highest_NQR_line_MHz": 3.06}, "As": {"Vzz_1e21_V_per_m2": -4.24, "asymmetry": 0.18, "isotope": "75As", "quadrupole_coupling_size_MHz": 31.9, "highest_NQR_line_MHz": 16.0}}}, "ground_state": {"method": "r²SCAN+rVV10", "program": "dft", "energy_above_hull_meV_per_atom": 58, "magnetic_order": "none"}, "notes_on_the_results": {"notes": ["By Löwdin's projections, Bi's p orbital along the axis of Vzz holds 1.26 electrons, and the two across it 1.25 each on average. These counts move charge from anions to cations, so they compare only between sites with like neighbours, and to about 0.03 electron. In our tests an imbalance of under 0.2 electron followed the gradient poorly.", "At Ba and As, a coarser mesh of k-points may change the gradient by up to a quarter, or by 0.04 × 10²¹ V/m² where it is small.", "The remaining notes are on the crystal's structure and ground state.", "Spin–orbit coupling takes the ground state's density of states at the Fermi level from 1.09 to 0.83 per eV per atom. So large a change may come from a sharp peak, and is then unreliable."]}, "run_times": {"this_property": ["r²SCAN+rVV10 single point with electric field gradients, 2 runs (14 atoms, 800 eV cutoff): 94 s (192 k-points) and 2.2 min (8×8×8 k-mesh) on 16 vCPUs.", "r²SCAN+rVV10 single point (14 atoms, 192 k-points): 31 s on 16 vCPUs (AMD EPYC).", "Together these used 69 vCPU-minutes."]}}